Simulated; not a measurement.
{"formula": "Sc5Ni2In4", "space_group": "Pbam", "property": "electric field gradients and quadrupole couplings", "method": {"name": "r²SCAN", "program": "our DFT code", "known_error": "In our tests on 74 crystals, none a known magnet or with a U, 83 quadrupole couplings lay typically 10% from the measured ones, but small ones can be far off, and in four salts with nearly degenerate d orbitals Fe's Mössbauer splittings were mostly 1.6 to 3 times too large."}, "notes": ["The gradients are for atoms at rest. Vzz is the tensor's principal value of largest size. A coupling is the size of eQVzz/h, for the isotope's tabulated quadrupole moment Q (Stone, IAEA, INDC(NDS)-0833, 2021). A site's number counts its element's sites in the structure's order.", "Spin–orbit coupling is left out, which can move the gradients at and beside In. In our tests it moved some heavy elements' by next to nothing, and Bi's in Bi₂Se₃ by over half.", "The gradient at Ni is less sure than the known error says. In our repeats of gradients over 0.3 × 10²¹ V/m² that passed our other checks, our DFT code's and VASP's sizes differed by over a quarter at 17 of 48 sites of Ni and 12 of 44 of Ir, against 4% of all others.", "The gradients are those of the magnetic state, whose order, uneven filling of the orbitals or slight distortion can give a site a gradient or an asymmetry that the structure's symmetry forbids. Where it makes a site's atoms differ, the largest is given. An NQR line leaves out the hyperfine field of that order, which would split it."], "caution": "Some of these results are doubtful; see the notes after them.", "structure": {"cell": {"a": 7.557, "b": 17.161, "c": 3.35}, "sites": [["Sc", "2a", 0, 0, 0], ["Sc", "4g", 0.123, 0.4128, 0], ["Sc", "4g", 0.2469, 0.721, 0], ["Ni", "4h", 0.0387, 0.3052, 0.5], ["In", "4h", 0.0709, 0.8478, 0.5], ["In", "4h", 0.2015, 0.568, 0.5]], "relaxed_in": "r²SCAN", "starting_structure": "a calculated one from the Open Quantum Materials Database"}, "values": {"sites": {"Sc1": {"Vzz_1e21_V_per_m2": -1.11, "asymmetry": 0.53, "isotope": "45Sc", "quadrupole_coupling_size_MHz": 5.89, "highest_NQR_line_MHz": 1.23}, "Sc2": {"Vzz_1e21_V_per_m2": 1.11, "asymmetry": 0.14, "isotope": "45Sc", "quadrupole_coupling_size_MHz": 5.92, "highest_NQR_line_MHz": 1.27}, "Sc3": {"Vzz_1e21_V_per_m2": 3.18, "asymmetry": 0.35, "isotope": "45Sc", "quadrupole_coupling_size_MHz": 16.9, "highest_NQR_line_MHz": 3.58}, "Ni": {"Vzz_1e21_V_per_m2": 4.38, "asymmetry": 0.32, "isotope": "61Ni", "quadrupole_coupling_size_MHz": 17.2, "highest_NQR_line_MHz": 8.74}, "In1": {"Vzz_1e21_V_per_m2": -9.88, "asymmetry": 0.62, "Vzz_axis": "towards a neighbouring Ni", "isotope": "115In", "quadrupole_coupling_size_MHz": 184, "highest_NQR_line_MHz": 29.8}, "In2": {"Vzz_1e21_V_per_m2": -10.5, "asymmetry": 0.22, "Vzz_axis": "towards a neighbouring Ni", "isotope": "115In", "quadrupole_coupling_size_MHz": 196, "highest_NQR_line_MHz": 32.6}}}, "ground_state": {"method": "r²SCAN", "program": "our DFT code", "energy_above_hull_meV_per_atom": 0, "magnetic_order": "antiferromagnetic", "kind_of_order_is_decided_in_this_method": false}, "notes_on_the_results": {"notes": ["By Löwdin's projections, In1's p orbital along the axis of Vzz holds 1.01 electrons, and the two across it 0.83 each on average; In2's p orbital along the axis of Vzz holds 1.00 electrons, and the two across it 0.82 each on average. These counts move charge from anions to cations, so they compare only between sites with like neighbours, and to about 0.03 electron. In our tests an imbalance of under 0.2 electron followed the gradient poorly.", "At Sc1, Sc2, Sc3 and Ni, a coarser mesh of k-points may change the gradient by up to a quarter, or by 0.04 × 10²¹ V/m² where it is small.", "The remaining notes are on the crystal's structure and ground state.", "The magnetic order is undecided, since the lowest states are too close to rank with confidence. DFT often gives a metal weak moments that the real one lacks, so this one's may not be real."]}, "run_times": {"this_property": ["Our DFT code, r²SCAN single point with electric field gradients, 2 runs (44 atoms, spin-polarised): 21 min (110 k-points) and 21 min (60 k-points) on 16 vCPUs.", "Our DFT code, r²SCAN single point (44 atoms, 110 k-points, spin-polarised): 22 min on 16 vCPUs (AMD EPYC).", "Together these used 17 vCPU-hours."]}}